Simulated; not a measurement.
{"property": "capture of carriers at a defect's level", "host": "zinc-blende ZnSe", "formula": "ZnSe", "space_group": "F-43m", "defect": "Pb on a site of Zn", "symbol": "Pb_Zn", "level": "(+1/0)", "series": ["Capture at the levels of Pb_Zn in zinc-blende ZnSe", "Capture at the (+1/0) level of Pb_Zn in zinc-blende ZnSe, alone and with a neighbouring defect", "Capture at the (+1/0) level of defects on a site of Zn in zinc-blende ZnSe", "Capture at the (+1/0) level of Pb on a cation's site, in several hosts"], "method": "Every value is calculated by DFT, and not measured, in our plane-wave PAW DFT code. Each is under its method's name: the screened hybrid HSE06; DD-r²SCAN, which is r²SCAN with a share of 1/ε∞ = 0.156 of unscreened exact exchange; the middle-range hybrid HISS; or plain r²SCAN, whose gap is too narrow. The cell has 216 sites, on r²SCAN's lattice, with one mean-value k-point and smooth cutoffs centred on 300 eV (HSE06 and HISS) and 360 eV (DD-r²SCAN and r²SCAN). The defect's runs and the band edges take large frozen cores for Se. Each charge's start came from a search of many sites, shapes and spins in r²SCAN and HSE06. HSE06 relaxed those starts. To find two states that a downhill path joins, one charge's structure is then given the other charge and relaxed. Each method relaxed both states at those spins, and followed each along the line through the minima, with closed shells kept unpolarised. Lower electronic states were searched for at both minima's structures, and not at the other points. The points take a looser SCF tolerance than the default, which moved a test's energy by under 0.2 meV. Where the carrier leaves its orbital on the defect, the difference of the two curves is extended as a straight line. Levels have Kumagai and Oba's correction (Phys. Rev. B 89, 195205), and count from that method's own band edges. The ions beyond the cell are added, as a second vibration that a point charge displaces, to the relaxation energies, Huang–Rhys factors, light, barriers and cross-sections. Cross-sections follow Alkauskas, Yan and Van de Walle (Phys. Rev. B 90, 075202), on each method's anharmonic curves. All take HSE06's electron–phonon coupling with the bands within 26 meV of the edge, uncorrected for the cell's charge, and a point charge's Sommerfeld factor at HSE06's harmonic mean mass. That analysis is by our own code. There is no spin–orbit coupling, dispersion term, vibrational entropy or narrowing of the gap by vibrations.", "lab_check": {"result": "This kind missed most of the marks that were set before it was compared with measurements. Only its levels passed. The figures are HSE06's, mostly for Si, Ge and GaN, and no gate oxide or silicon nitride was checked.", "levels": "Passed in HSE06 and DD-r²SCAN, and missed in the other two. 55 of 57 were found, and missed by 0.13 eV on average (10% of the gap), and by up to 0.67. DD-r²SCAN's missed by 0.13, HISS's by 0.18 and r²SCAN's by 0.28. Differences within a host missed by 0.14 eV, which is 90% of their mean size, though those over 0.2 eV had the right sign in 93% of pairs. The only three in oxides (Ga₂O₃ and ZnO) were all about 0.4 eV too shallow (34 to 71% of their depth). HSE06's gaps of GaN and AlN are 8% too narrow, and the other hybrids' 5 to 16% too wide. Oxides' gaps may be further off.", "relaxation_energies": "Missed. 20 were too large by 0.17 eV on average (53% of the measured mean), as an offset and not a factor, and the other hybrids' were larger still. In GaN about 0.07 eV of that comes from how the measured ones are defined. Changes within a host were good to 28%, and those over 0.1 eV had the right sign in 96% of pairs. Ten phonon energies were 37% too low, largely as they leave out the ions beyond the cell.", "light": "Missed. All 16 energies were too low, by 0.45 eV on average (17%; DD-r²SCAN's missed by 12% and HISS's by 11%) and by up to 1.3 in ZnO, though changes over 0.2 eV within a host all had the right sign. Ten widths in GaN were within 11% on average, but their order was unreliable.", "cross_sections": "Missed badly. 30 of 44 got a value. The 16 that release under three times their relaxation energy were off by a median factor of 10, and by up to 10⁵. The other 14 were off by a median factor of about 6,000, and by up to 10¹⁰ or more, nearly all too low, as were all 7 at attractive centres.", "barriers": "Missed. The cross-sections' own had a value for only 11, which missed by 0.02 eV on average, or as much as their size. Of the 16 classical barriers on the curves, 8 were under 0.1 eV, and the rest were 0.12 to 2.3 eV. So a high barrier or a small cross-section here doesn't show that the real capture is slow."}, "known_error": "A random sample, of 69 levels of 25 defects, was repeated in HSE06 in a cell about twice as large, at one k-point. In gaps over 2 eV the levels moved by 0.3% of the gap on average, the relaxation energies by 1.5% of their mean and the barriers by 5% of theirs. In narrower gaps those were 1.3%, 7% and 27%, the last mostly in a few cases. Cross-sections typically moved under twofold, but at worst by over 10⁵ (in Ge). By the later, fuller set of those repeats, about one in nine distances between the minima, and one in seven Huang–Rhys factors, moved by 10% or more. Searching 26 crossings in all coordinates changed their barriers by about 20% of their mean, and lowered 5 by over 0.1 eV. In a small cell, VASP's HSE06 repeated 172 sums of the two relaxation energies to 0.3% of their mean in the wider gaps, and to 0.5% in the narrower. In one more it ended in another electronic state, and was 55% higher. A barrier that rests on an extended curve is rough. Searching 47 defects again, with three times the random moves, found a state that was over 0.1 eV lower at 5 of their 154 stable charges (3%), all in oxides.", "definitions": "Q is the mass-weighted distance along the straight line from the higher charge's minimum (x = 0) to the lower's (x = 1). A charge's relaxation energy is its energy at the other's structure above its own minimum. Its phonon energy is from the cell's curvature along Q about that minimum, and its Huang–Rhys factor counts the phonons in its relaxation. A barrier on the curves is the least classical energy at which the two states meet, with the carrier at its band's edge. Tunnelling or a crossing off the line can make a real activation energy far lower, and a repulsive centre's field adds to it. Marcus's is (released − λ)²/4λ, for the mean relaxation energy λ, where the two are within twofold. A capture is inverted if it releases more than the final charge's relaxation energy. Light's energies are vertical ones, between the level and that band's edge. They're given where they lie in the gap and both charges keep the carrier on the defect, and don't show that it glows. A width is at half height, for a Gaussian. It takes one vibration along the line for all those in the cell, and so is narrower than they would give wherever soft and stiff ones both take part. A cross-section is for direct capture by many phonons alone, into one final structure, and is the coefficient over √(3kT/m), with the density-of-states mass. It leaves out capture through excited or hydrogen-like states, other vibrations, Auger capture and light, so a real one can be far larger. The carrier is taken to be in its band, though many oxides trap holes by themselves. A host's atom between the sites, with an empty site beside it, has sometimes just swung aside by about 1 Å, with its bonds whole. A small v is a vacancy.", "band_gap_eV": {"HSE06": 2.42, "DD-r²SCAN": 2.81, "HISS": 2.86, "r²SCAN": 1.87}, "level_above_valence_band_eV": {"HSE06": 0.91, "DD-r²SCAN": 1.05, "HISS": 1.12, "r²SCAN": 0.56}, "distance_between_the_minima_u½Å": {"HSE06": 2.34, "DD-r²SCAN": 2.36, "HISS": 2.43, "r²SCAN": 2.19}, "longest_move_of_an_atom_Å": {"HSE06": 0.11, "DD-r²SCAN": 0.1, "HISS": 0.11, "r²SCAN": 0.1}, "part_of_each_relaxation_energy_from_ions_beyond_the_cell_eV": 0.06, "states": [{"charge": 1, "net_spin_μB": 1, "structure_in_HSE06": "One Pb lies on a 4-fold site of Zn, with 4 Se at 2.75 Å.", "relaxation_energy_eV": {"HSE06": 0.3, "DD-r²SCAN": 0.3, "HISS": 0.33, "r²SCAN": 0.26}, "phonon_energy_meV": {"HSE06": 19, "DD-r²SCAN": 20, "HISS": 20, "r²SCAN": 19}, "Huang_Rhys_factor": {"HSE06": 14.0, "DD-r²SCAN": 14.0, "HISS": 15.0, "r²SCAN": 12.0}}, {"charge": 0, "net_spin_μB": 0, "structure_in_HSE06": "One Pb lies on a 4-fold site of Zn, with 4 Se at 2.84 to 2.85 Å.", "relaxation_energy_eV": {"HSE06": 0.33, "DD-r²SCAN": 0.34, "HISS": 0.37, "r²SCAN": 0.29}, "phonon_energy_meV": {"HSE06": 20, "DD-r²SCAN": 20, "HISS": 21, "r²SCAN": 20}, "Huang_Rhys_factor": {"HSE06": 15.0, "DD-r²SCAN": 16.0, "HISS": 17.0, "r²SCAN": 13.0}}], "electron_capture": {"reaction": "Pb_Zn(+1) + e⁻ → Pb_Zn(0)", "centre": "attractive", "energy_released_eV": {"HSE06": 1.51, "DD-r²SCAN": 1.76, "HISS": 1.75, "r²SCAN": 1.31}, "barrier_rests_on_an_extended_curve_in": "HSE06 and r²SCAN", "Marcus's_barrier_eV": {"HSE06": 1.15, "DD-r²SCAN": 1.62, "HISS": 1.38, "r²SCAN": 1.0}, "emitted_light_eV": {"HSE06": 1.18, "DD-r²SCAN": 1.42, "HISS": 1.37, "r²SCAN": 1.02}, "its_width_at_0_K_eV": {"HSE06": 0.21, "DD-r²SCAN": 0.21, "HISS": 0.22, "r²SCAN": 0.19}, "absorbed_light_that_frees_the_carrier_eV": {"HSE06": 1.81, "DD-r²SCAN": 2.07, "HISS": 2.08, "r²SCAN": 1.57}, "doubts_on_the_cross_section": "In HSE06 the capture releases over three times its relaxation energy, where one vibration gives far too little, and other routes usually take over. An attractive centre often captures much faster through its hydrogen-like states.", "direct_multiphonon_cross_section_at_300_K_cm²": {"HSE06": "under 1e-24", "DD-r²SCAN": "under 1e-24", "HISS": "under 1e-24", "r²SCAN": 4.1e-23}, "in_HSE06": {"coupling_eV_per_u½Å": 0.03, "coupling_taken_at": "Pb_Zn(0)", "Sommerfeld_factor_at_300_K": 6.3}}, "hole_capture": {"reaction": "Pb_Zn(0) + h⁺ → Pb_Zn(+1)", "centre": "neutral", "energy_released_eV": {"HSE06": 0.91, "DD-r²SCAN": 1.05, "HISS": 1.12, "r²SCAN": 0.56}, "Marcus's_barrier_eV": {"HSE06": 0.29, "DD-r²SCAN": 0.41, "HISS": 0.41, "r²SCAN": 0.08}, "emitted_light_eV": {"HSE06": 0.62, "DD-r²SCAN": 0.74, "HISS": 0.78, "r²SCAN": 0.31}, "its_width_at_0_K_eV": {"HSE06": 0.18, "DD-r²SCAN": 0.18, "HISS": 0.19, "r²SCAN": 0.17}, "absorbed_light_that_frees_the_carrier_eV": {"HSE06": 1.24, "DD-r²SCAN": 1.38, "HISS": 1.49, "r²SCAN": 0.85}, "doubts_on_the_cross_section": "In HSE06 the capture releases over three times its relaxation energy, where one vibration gives far too little, and other routes usually take over. The coupling along the line is very weak, as it is where symmetry forbids it, so other vibrations, or a band just past the edge, may carry the capture.", "direct_multiphonon_cross_section_at_300_K_cm²": {"HSE06": 8.9e-23, "DD-r²SCAN": "under 1e-24", "HISS": "under 1e-24", "r²SCAN": 2.8e-19}, "in_HSE06": {"coupling_eV_per_u½Å": 0.0003, "coupling_taken_at": "Pb_Zn(+1)", "Sommerfeld_factor_at_300_K": 1.0, "coefficient_at_300_K_cm³_per_s": 1.1e-15, "cross_section_cm²": {"150 K": "under 1e-24", "450 K": 1.5e-21}, "its_activation_energy_near_300_K_eV": 0.19}}, "agreement_between_methods": {"the_level_lies": {"in the gap's lower half": "HSE06, DD-r²SCAN, HISS and r²SCAN"}, "the_lower_barrier_on_the_curves_is": {"the hole's": "HSE06, DD-r²SCAN, HISS and r²SCAN"}, "the_electron's_capture_is": {"inverted": "HSE06, DD-r²SCAN, HISS and r²SCAN"}, "the_hole's_capture_is": {"inverted": "HSE06, DD-r²SCAN, HISS and r²SCAN"}, "range_of_λ_among_the_hybrids_as_percent_of_its_mean": 12}, "atoms_in_HSE06": {"orbital_that_takes_the_carrier": "By Löwdin's projections at x = 0.5 and one k-point, which can make like atoms differ, it has 19% on Pb1 (mostly s), 17% on Se3 (mostly p), 17% on Se2 (mostly p), 17% on Se1 (mostly p) and 16% on Se4 (mostly p), and 3% on the half of the atoms that is furthest from the defect.", "bonds_and_near_distances_that_change_most_Å_from_+1_to_0": ["Se2–Pb1 2.747 → 2.847", "Se3–Pb1 2.748 → 2.847", "Se1–Pb1 2.747 → 2.846", "Se4–Pb1 2.748 → 2.845", "Zn2–Se3 2.479 → 2.431", "Zn1–Se2 2.479 → 2.431"], "columns": "atom | place at x = 0, in Å from the defect's middle | move to x = 1, in Å | moments at x = 0 and 1, in μB | Bader charges likewise", "nearest_atoms": ["Pb1 | 0.00 0.00 0.00 | 0.01 0.01 -0.01 | 0.12 0.00 | 0.96 0.93", "Se1 | -1.58 1.59 -1.59 | -0.06 0.06 -0.06 | 0.17 0.00 | -0.78 -0.87", "Se2 | 1.59 -1.58 -1.59 | 0.06 -0.07 -0.06 | 0.17 0.00 | -0.78 -0.87", "Se3 | 1.59 1.59 1.58 | 0.06 0.06 0.07 | 0.17 0.00 | -0.78 -0.88", "Se4 | -1.59 -1.59 1.59 | -0.05 -0.05 0.05 | 0.18 0.00 | -0.78 -0.87", "Zn1 | 2.91 -2.91 0.03 | 0.00 0.00 -0.03 | 0.00 0.00 | 0.85 0.85", "Zn2 | 2.91 -0.03 2.91 | 0.00 0.03 0.00 | 0.00 0.00 | 0.85 0.85"]}, "curves_in_HSE06": {"columns": "x | Q in u½Å | the cell's energy in eV above its own minimum, of Pb_Zn(+1) | of Pb_Zn(0). Brackets mark a point that the curve leaves out, as one charge's electrons are changing their state there or before it, and a dash one that wasn't obtained.", "points": ["-2.98 | -6.97 | 2.607 | (4.369)", "-2.24 | -5.24 | 1.417 | (2.967)", "-1.51 | -3.53 | 0.617 | 1.769", "-0.76 | -1.77 | 0.149 | 0.849", "0.00 | 0.00 | 0.000 | 0.267", "0.25 | 0.58 | 0.015 | 0.149", "0.50 | 1.17 | 0.061 | 0.065", "0.75 | 1.75 | 0.135 | 0.016", "1.00 | 2.34 | 0.236 | 0.000", "1.73 | 4.05 | 0.683 | 0.134", "2.56 | 5.98 | 1.430 | 0.588", "3.43 | 8.02 | (2.440) | 1.386", "4.38 | 10.24 | – | 2.583"]}, "host_crystal": {"primitive_cell_Å": ["2.8333 -2.8333 0.0000", "-2.8333 0.0000 -2.8333", "2.8333 2.8333 0.0000"], "supercell_matrix": [[-3, 0, 3], [-3, 0, -3], [-3, -6, -3]], "nearest_image_Å": 17, "means_over_directions_in_r²SCAN": {"optical_permittivity": 6.41, "static_permittivity": 9.46, "mean_longitudinal_optical_phonon_meV": 31}, "masses_of_one_band_and_valley_in_HSE06": {"electron": {"density_of_states": 0.13, "harmonic_mean": 0.13}, "hole": {"density_of_states": 0.92, "harmonic_mean": 0.28}}}, "run_times": ["HSE06 relaxation and search for lower electronic states in our DFT code, 3 runs (216 atoms): 24 to 34 s each on one H100.", "HSE06 in our DFT code: both charges' relaxations, the points of both curves, and the searches for lower electronic states (216 atoms): 225 s on one H100.", "HSE06 relaxation of the perfect supercell, and band edges in the primitive cell, in our DFT code (216 atoms): 13 s on one H100.", "HSE06 electron–phonon couplings with the band edges in our DFT code (216 atoms): 183 s on one H100.", "DD-r²SCAN in our DFT code: both charges' relaxations, the points of both curves, and the searches for lower electronic states (216 atoms): 330 s on one H100.", "DD-r²SCAN relaxation of the perfect supercell, and band edges in the primitive cell, in our DFT code (216 atoms): 15 s on one H100.", "HISS in our DFT code: both charges' relaxations, the points of both curves, and the searches for lower electronic states (216 atoms): 308 s on one H100.", "HISS relaxation of the perfect supercell, and band edges in the primitive cell, in our DFT code (216 atoms): 26 s on one H100.", "r²SCAN in our DFT code: both charges' relaxations, the points of both curves, and the searches for lower electronic states (216 atoms): 1,811 s on 32 vCPUs (Intel Xeon 6975P-C).", "r²SCAN relaxation of the perfect supercell, and band edges in the primitive cell, in our DFT code (216 atoms): 143 s on 32 vCPUs (Intel Xeon)."]}